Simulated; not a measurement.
{"formula": "TeSe2", "space_group": "C2", "property": "lattice thermal conductivity", "of": {"temperature_K": 300}, "method": {"name": "the phonons' Boltzmann equation with three-phonon, four-phonon and isotope scattering, and wave-like tunnelling between branches, on forces from r²SCAN+rVV10", "program": "The DFT code, phono3py 4.13 and FourPhonon 1.3, with our own scripts for the force constants", "known_error": "In our test of r²SCAN+rVV10 near 300 K on 14 crystals of layers or chains, and none of molecules, it was typically a factor of 1.4 from the measured value, and mostly too high."}, "notes": ["Te and Se are ordered here on sites with like surroundings, over which a real sample may mix them at random. The conductivity is the ordered model's. Scattering by disorder is left out, so the disordered alloy's may be several times lower, above all where it mixes unlike masses.", "The conductivity is a mean over directions, for the perfect lattice as it is at 0 K, whether or not that survives to this temperature.", "The force constants were fitted to the forces in 252 randomly displaced supercells, with Born charges found by perturbation theory with r²SCAN.", "Across weak bonds the value is the least sure: in three layered crystals, other random supercells moved it by 11 to 24%, and the ratio of the best direction to the worst by up to 37%.", "The strongest bonds set the cubic forces' share, which says little of a loosely held atom.", "The carriers' medians are weighted by the heat that each mode carries, and that of the free path needn't be the product of the other two. These medians follow whichever modes still carry the heat, so more scattering can raise them.", "The carriers' speed along a direction is only its part that way, and the figures that name no direction are of the mean.", "Branches are counted from the lowest at each wavevector.", "The phonons' mesh has 5,610 wavevectors, and a listed mode's share of the heat is that of all its equivalent wavevectors together. The modes nearest Γ also stand for the longer waves that the mesh misses, so their shares, and those of the lowest frequencies, depend on the mesh.", "Tunnelling between branches is in the conductivity, and is left out of the shares of the heat and of the medians.", "The grains' walls are taken to scatter every phonon. The values by axis within one grain have the bulk crystal's tunnelling.", "Wavevectors q are in the reciprocal axes of the conventional cell.", "The values leave out spin–orbit coupling.", "The remaining notes are on the crystal's structure and ground state.", "Without spin–orbit coupling, a narrow gap in r²SCAN+rVV10 of a compound of Sb, Te, Hg or Tl can be too wide as well as too narrow."], "values": {"conductivity_W_per_m_K": 2.1, "conductivity_by_axis_W_per_m_K": {"a": 1.1, "b": 1.6, "c": 3.6}, "isotopically_pure_conductivity_W_per_m_K": 2.1, "conductivity_in_100_nm_grains_W_per_m_K": 1.6, "conductivity_by_axis_within_one_100_nm_grain_W_per_m_K": {"a": 0.88, "b": 1.3, "c": 2.8}, "frequency_below_which_heat_is_carried_in_100_nm_grains_cm-1": {"50%": 40, "90%": 89}, "percent_of_heat_by_the_lowest_three_branches_in_100_nm_grains": 88, "lattice_thermal_diffusivity_mm2_per_s": 1.5, "isochoric_heat_capacity_MJ_per_m3_K": 1.39, "heat_carriers": {"median_free_path_nm": 17, "median_speed_km_per_s": 1.8, "median_lifetime_ps": 9.5, "percent_of_heat_capacity_that_carries_half_the_heat": 2.7}, "heat_carriers_along_the_best_direction": {"median_speed_km_per_s": 1.6, "median_lifetime_ps": 9.8, "percent_of_heat_capacity_that_carries_half_the_heat": 1.7}, "heat_carriers_along_the_worst_direction": {"median_speed_km_per_s": 0.95, "median_lifetime_ps": 9.6, "percent_of_heat_capacity_that_carries_half_the_heat": 1.6}, "frequency_below_which_heat_is_carried_cm-1": {"50%": 36, "90%": 66}, "percent_of_heat_by_frequency_cm-1": {"0 to 20": 20, "20 to 40": 39, "40 to 60": 29, "60 to 80": 3, "80 to 100": 2, "100 to 120": 4, "over 120": 3}, "percent_of_heat_by_branch": {"1": 32, "2": 31, "3": 28, "4": 2, "5": 4, "6": 2, "7 to 9": 2}, "modes_that_carry_the_most_heat": [{"branch": 3, "at": "q = (0, 0, 1/15)", "equivalent_wavevectors": 2, "frequency_cm-1": 16, "speed_km_per_s": 3.7, "lifetime_ps": 140, "percent_of_heat": 3.0}, {"branch": 3, "at": "q = (1/11, 1/17, 1/15)", "equivalent_wavevectors": 4, "frequency_cm-1": 23, "speed_km_per_s": 3.4, "lifetime_ps": 35, "percent_of_heat": 1.0}, {"branch": 2, "at": "q = (1/11, 1/17, 0)", "equivalent_wavevectors": 4, "frequency_cm-1": 11, "speed_km_per_s": 2.9, "lifetime_ps": 43, "percent_of_heat": 1.0}, {"branch": 3, "at": "q = (0, 1/17, 1/15)", "equivalent_wavevectors": 4, "frequency_cm-1": 22, "speed_km_per_s": 3.6, "lifetime_ps": 27, "percent_of_heat": 1.0}, {"branch": 1, "at": "q = (1/11, 1/17, 0)", "equivalent_wavevectors": 4, "frequency_cm-1": 8, "speed_km_per_s": 2.5, "lifetime_ps": 50, "percent_of_heat": 0.9}, {"branch": 2, "at": "q = (1/11, 0, 0)", "equivalent_wavevectors": 2, "frequency_cm-1": 7, "speed_km_per_s": 2.4, "lifetime_ps": 100, "percent_of_heat": 0.8}, {"branch": 3, "at": "q = (1/11, 0, −1/15)", "equivalent_wavevectors": 2, "frequency_cm-1": 19, "speed_km_per_s": 3.4, "lifetime_ps": 50, "percent_of_heat": 0.8}, {"branch": 2, "at": "q = (0, 1/17, 1/15)", "equivalent_wavevectors": 4, "frequency_cm-1": 12, "speed_km_per_s": 2.5, "lifetime_ps": 40, "percent_of_heat": 0.7}], "heat_capacity_weighted_anharmonic_linewidth_percent_of_frequency": 2.1, "cubic_forces_at_classical_thermal_displacements_percent_of_harmonic": 20, "four_phonon_percent_of_heat_carrying_phonons_scattering": 8, "tunnelling_percent_of_conductivity": 2}, "structure": {"cell": {"a": 7.6, "b": 4.257, "c": 5.345, "beta": 91.11}, "sites": [["Te", "2a", 0, 0, 0], ["Se", "4c", 0.1157, 0.6172, 0.6599]], "relaxed_in": "r²SCAN+rVV10", "starting_structure": "a calculated one from the Materials Project"}, "ground_state": {"method": "r²SCAN+rVV10", "program": "dft", "energy_above_hull_meV_per_atom": 0, "magnetic_order": "none"}, "notes_on_the_results": {"notes": ["The conductivity would be 10% higher without four-phonon scattering, and 2% lower in the relaxation-time approximation.", "Our own correction for the longest sound waves, which phono3py's mesh samples poorly, gives 6% of the conductivity.", "By the fitted force constants, the lowest optical mode at Γ is 102 cm⁻¹, moving the atoms mostly along a, with 56% of its kinetic energy on Se and 44% on Te; and the lowest mode of the waves that double the cell, at the zone-boundary point q = (1, 0, 0), is 42 cm⁻¹, moving the atoms mostly along b, with 58% of its kinetic energy on Te and 42% on Se.", "A separate calculation of its harmonic spectrum, by frozen waves, found no imaginary mode at its own wavevectors."]}, "run_times": {"this_property": ["Drawing of randomly displaced supercells: 2 s on 4 vCPUs (AMD EPYC).", "r²SCAN+rVV10 single point, 256 runs: from 9 s (18 atoms, 24 k-points) to 46 s (24 atoms, 36 k-points) on 16 vCPUs (AMD EPYC), summing to 84 min.", "r²SCAN DFPT permittivity and Born charges with their ground state (3 atoms, 240 k-points, further k-points of its own for the field's response): 3.6 min on 4 vCPUs (AMD EPYC 7R43).", "phono3py and FourPhonon, phonon Boltzmann transport with three-phonon scattering and randomly sampled four-phonon processes, after a fit of force constants to given forces (3 atoms, 5,610 three-phonon q-points): 9.2 min on 16 vCPUs (AMD EPYC).", "Together these used 25 vCPU-hours."]}}